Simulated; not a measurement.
{"formula": "Sc4Nb2Ga3C3", "space_group": "C2/c", "property": "plasma frequency and Fermi velocity", "method": {"name": "r²SCAN", "program": "The DFT code and BoltzTraP2 26.3.1", "known_error": "In our tests on 28 metals, its plasma frequencies missed the measured ones by 13% in the median and were mostly too high, most of all in the magnets Fe and FeSn, at 1.7 and 2.6 times the measured."}, "notes": ["BoltzTraP2 interpolated the bands from 418 irreducible k-points. The sums over the Fermi surface are at 300 K, without spin–orbit coupling. The plasma frequency is Drude's, unscreened. All electrons are taken to have one mean free path λ, which isn't calculated. Correlations that make electrons heavier are left out."], "values": {"plasma_frequency_eV": 2.51, "rms_fermi_velocity_1e5_m_per_s": 3.2, "resistivity_times_mean_free_path_1e-16_ohm_m2": 26.0, "lowest_plasma_frequency_eV": 1.51, "highest_plasma_frequency_eV": 2.97, "resistivity_times_mean_free_path_along_best_axis_1e-16_ohm_m2": 18.9, "resistivity_times_mean_free_path_along_worst_axis_1e-16_ohm_m2": 65.7}, "structure": {"cell": {"a": 9.803, "b": 5.656, "c": 14.251, "beta": 103.76}, "sites": [["Sc", "8f", 0.1152, 0.0757, 0.0946], ["Sc", "8f", 0.2139, 0.0889, 0.4055], ["Nb", "8f", 0.0606, 0.4127, 0.922], ["Ga", "4e", 0, 0.8603, 0.25], ["Ga", "8f", 0.1374, 0.4467, 0.2485], ["C", "4c", 0.25, 0.25, 0], ["C", "8f", 0.0793, 0.262, 0.5]], "relaxed_in": "r²SCAN", "starting_structure": "a calculated one from the Open Quantum Materials Database"}, "ground_state": {"method": "r²SCAN", "program": "dft", "energy_above_hull_meV_per_atom": 28, "magnetic_order": "none"}, "notes_on_the_results": {"notes": ["The plasma frequency is 2.97 eV at 4° from a, 2.79 along b and 1.51 at 4° from the normal to the ab plane, with a root mean square of 2.51. On their own k-mesh, these sums have 0.38 states per eV and atom at the Fermi level.", "The resistivity times λ is 18.9 × 10⁻¹⁶ Ω m² at 4° from a, 21.1 along b and 65.7 at 4° from the normal to the ab plane, with a harmonic mean of 26.0."]}, "run_times": {"this_property": ["r²SCAN single point with band energies, 5 runs (24 atoms, 120 k-points): from 24 s (bands at 57 k-points) to 92 s (bands at 320 k-points) on 16 vCPUs (AMD EPYC), summing to 5.1 min.", "BoltzTraP2, band interpolation and Boltzmann transport, 3 runs (24 atoms, 8 bands): from 2 s (57 irreducible k-points) to 4 s (418 irreducible k-points) on 4 vCPUs (AMD EPYC), summing to 8 s.", "Together these used 82 vCPU-minutes."]}}